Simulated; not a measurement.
{"formula": "ZnSe2O5", "space_group": "Pbcn", "property": "large polarons", "method": {"name": "r²SCAN, by Fröhlich's model and Feynman's solution of it, from the band masses, the Born charges and the vibrations at Γ", "program": "dft", "known_error": "In our tests on six simple semiconductors and halides, the electrons' coupling lay within 20% of the value that follows from measurements in five (listed by Devreese, arXiv:cond-mat/0004497) and was half of it in CuCl (whose measured phonon we took from memory), and holes, edges of d or f bands and compounds of Pb, Bi or Po weren't tested."}, "notes": ["Spin–orbit coupling is left out. Where an edge is made of the levels of Se, other than s levels, it can change that carrier's mass severalfold, and the other values change with the mass.", "Masses are in electron masses, at the polar phonons' energy from each band edge, and α is the Fröhlich coupling. The model leaves out short-range forces, which can trap a carrier whatever its α.", "The remaining notes are on the crystal's structure and ground state.", "The gap in r²SCAN is typically 20 to 30% too narrow, by our tests."], "structure": {"cell": {"a": 6.801, "b": 10.436, "c": 6.055}, "sites": [["Zn", "4c", 0, 0.0597, 0.25], ["Se", "8d", 0.1319, 0.3453, 0.0296], ["O", "4c", 0, 0.4309, 0.25], ["O", "8d", 0.1579, 0.0668, 0.5448], ["O", "8d", 0.1951, 0.2097, 0.1569]], "relaxed_in": "r²SCAN", "starting_structure": "a calculated one from the Materials Project"}, "values": {"electron_frohlich_coupling": 3.67, "electron_polaron_binding_meV": 202, "electron_polaron_mass_m_e": 3.9, "hole_frohlich_coupling": 3.58, "hole_polaron_binding_meV": 197, "hole_polaron_mass_m_e": 3.7, "mean_longitudinal_polar_phonon_meV": 52}, "ground_state": {"method": "r²SCAN", "program": "dft", "energy_above_hull_meV_per_atom": 0, "magnetic_order": "none"}, "notes_on_the_results": {"notes": ["ε∞ is 3.88 and ε₀ is 11.3, and 1/ε∞ − 1/ε₀, as a mean over directions, is 0.168. The longitudinal polar modes that screen most lie between 19 and 106 meV. One mean stands for them only roughly.", "Electrons, at Γ: the conductivity mass is 1.4, and α uses ⟨√m⟩² = 1.6. Summed over the polar modes, α is 3.67, and with a mean phonon of 52 meV the length √(ħ/2mω) is 6.7 Å. The polaron is bound by 202 meV, and its mass is 3.9. With the band's anisotropy, the coupling is taken to add to the polaron's mass as α = 4.14 would in a round band. By direction and band, the masses run from about 0.95 to 4.4 or more, so one mass stands for them only roughly.", "Holes, at Γ: the conductivity mass is 1.3, and α uses ⟨√m⟩² = 1.5. Summed over the polar modes, α is 3.58, and with a mean phonon of 52 meV the length √(ħ/2mω) is 6.9 Å. The polaron is bound by 197 meV, and its mass is 3.7. With the band's anisotropy, the coupling is taken to add to the polaron's mass as α = 4.31 would in a round band. By direction and band, the masses run from about 0.62 to 3.5 or more, so one mass stands for them only roughly."]}, "run_times": {"this_property": ["r²SCAN DFPT Γ-point phonons, permittivity and Born charges with their ground state (32 atoms, 24 k-points, further k-points of its own for the field's response): 1.7 min on 16 vCPUs (AMD EPYC).", "r²SCAN single point with band energies (32 atoms, 24 k-points, bands at 56 k-points): 18 s on 16 vCPUs (AMD EPYC).", "Together these used 32 vCPU-minutes."]}}